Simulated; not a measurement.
{"formula": "TiIrPdGa", "space_group": "I-4m2", "property": "orbital make-up of the electronic states", "method": {"name": "r²SCAN, with Löwdin's projections of the states", "program": "our DFT code", "known_error": "In our tests on 61 crystals, our DFT code and VASP agreed within 0.05 eV on a centre and 1 point on a share nine times in ten, but another choice of orbitals often changes a share by 10 to 60% of itself, and typically moves a centre by 0.1 eV, or by 0.3 for an early metal's d and 0.7 for a metal's p."}, "notes": ["Our DFT code projects the states on free atoms' orbitals, made orthogonal by Löwdin's method, and our own script averages over energy, so counts and shares are approximate.", "A shell's centre is the mean energy of the middle 80% of its filled states, over all its element's atoms, and its marks are the means around their 10% and 90% points. Its count includes its share of the bonds, so a formally empty shell has one too.", "Energies are from the Fermi level, and states are counted down to −12 eV, or −17 for Ti 3d, Ga 4s and Ga 4p. A shell may have gaps between its marks, so its centre is a mean and needn't be a level. Weight in a distant band can pull a mark far out, and the centre too.", "Densities of states are of both spins, and are converged to about 5%, except beside narrow peaks and in dips. Those at the Fermi level are averaged over about 0.1 eV, so beside a steep edge they take in its tail.", "The rest of the states lies in shells that aren't named, such as most elements' outer s, or in no orbital, as between the atoms. Most metals' empty p shells aren't projected on, so their neighbours' counts and shares take in part of that weight.", "These states are calculated without spin–orbit coupling, which would split Ir 5d."], "structure": {"cell": {"a": 3.993, "c": 7.269}, "sites": [["Ti", "2a", 0, 0, 0], ["Ir", "2c", 0, 0.5, 0.25], ["Pd", "2d", 0, 0.5, 0.75], ["Ga", "2b", 0, 0, 0.5]], "relaxed_in": "r²SCAN", "starting_structure": "a calculated one from the Alexandria database"}, "values": {"filled_shells": {"Ti 3d": {"electrons_per_atom": 2.8, "centre_eV": -2.79, "lower_mark_eV": -5.8, "upper_mark_eV": -0.5}, "Ir 5d": {"electrons_per_atom": 8.0, "centre_eV": -3.37, "lower_mark_eV": -5.5, "upper_mark_eV": -1.8}, "Pd 4d": {"electrons_per_atom": 9.2, "centre_eV": -4.25, "lower_mark_eV": -5.8, "upper_mark_eV": -2.3}, "Ga 4s": {"electrons_per_atom": 1.2, "centre_eV": -7.7, "lower_mark_eV": -9.5, "upper_mark_eV": -2.3}, "Ga 4p": {"electrons_per_atom": 2.5, "centre_eV": -4.11, "lower_mark_eV": -6.7, "upper_mark_eV": -1.0}}, "states_at_the_fermi_level_per_eV_per_atom": 0.15, "mean_states_per_eV_per_atom_in_ranges_from_the_fermi_level": {"−1.5 to 0 eV": 0.36, "−0.3 to 0 eV": 0.23, "0 to 0.3 eV": 0.37, "0 to 1.5 eV": 0.89}, "shares_at_the_fermi_level_percent": {"Ti 3d": 46, "Pd 4d": 18, "Ir 5d": 16, "Ga 4p": 12, "Ga 4s": 1, "the rest": 8}, "states_at_the_fermi_level_per_eV_per_atom_of_its_element": {"Ti 3d": 0.27, "Ir 5d": 0.092, "Pd 4d": 0.1, "Ga 4s": 0.003, "Ga 4p": 0.072}}, "ground_state": {"method": "r²SCAN", "program": "our DFT code", "energy_above_hull_meV_per_atom": 21, "magnetic_order": "none"}, "notes_on_the_results": {"notes": ["Within 1.5 eV of the Fermi level the density of states, per eV and atom and averaged over about 0.1 eV, is highest (1.84) at +1.20 eV. Within 1.5 eV of the Fermi level it is lowest (0.12) at +0.05 eV."]}, "run_times": {"this_property": ["Our DFT code, r²SCAN single point with density of states (4 atoms, 10×10×10 k-mesh, 19×19×19 k-mesh for the density of states): 47 s on 4 vCPUs (AMD EPYC)."]}}